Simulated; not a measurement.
{"formula": "VCoAl5", "space_group": "P4/mmm", "property": "electric field gradients and quadrupole couplings", "method": {"name": "r²SCAN", "program": "dft", "known_error": "In our tests on 74 crystals, none a known magnet or with a U, 83 quadrupole couplings lay typically 10% from the measured ones, but small ones can be far off, and in four salts with nearly degenerate d orbitals Fe's Mössbauer splittings were mostly 1.6 to 3 times too large."}, "notes": ["The gradients are for atoms at rest. Vzz is the tensor's principal value of largest size. A coupling is the size of eQVzz/h, for the isotope's tabulated quadrupole moment Q (Stone, IAEA, INDC(NDS)-0833, 2021). A site's number counts its element's sites in the structure's order.", "The gradients are those of the magnetic state, whose order, uneven filling of the orbitals or slight distortion can give a site a gradient or an asymmetry that the structure's symmetry forbids. Where it makes a site's atoms differ, the largest is given. An NQR line leaves out the hyperfine field of that order, which would split it.", "The remaining notes are on the crystal's structure and ground state.", "r²SCAN puts the magnetic metals Cr, Fe and Co too low in energy beside many of their compounds, so one that has been made can seem unstable, most of all where that element is among its competing phases.", "r²SCAN can give a metal moments that are too large, or that the real one lacks, and can choose the wrong order."], "caution": "Some of these results are doubtful; see the notes after them.", "structure": {"cell": {"a": 4.045, "c": 6.334}, "sites": [["V", "1a", 0, 0, 0], ["Co", "1b", 0, 0, 0.5], ["Al", "1c", 0.5, 0.5, 0], ["Al", "4i", 0, 0.5, 0.2932]], "relaxed_in": "r²SCAN", "starting_structure": "a calculated one from the Alexandria database"}, "values": {"sites": {"V": {"Vzz_1e21_V_per_m2": 1.06, "asymmetry": 0.0, "isotope": "51V", "quadrupole_coupling_size_MHz": 1.33, "highest_NQR_line_MHz": 0.286}, "Co": {"Vzz_1e21_V_per_m2": 2.7, "asymmetry": 0.0, "isotope": "59Co", "quadrupole_coupling_size_MHz": 27.5, "highest_NQR_line_MHz": 5.88}, "Al1": {"Vzz_1e21_V_per_m2": 0.32, "asymmetry": 0.0, "Vzz_axis": "along c", "isotope": "27Al", "quadrupole_coupling_size_MHz": 1.15, "highest_NQR_line_MHz": 0.345}, "Al2": {"Vzz_1e21_V_per_m2": 3.18, "asymmetry": 0.74, "Vzz_axis": "at right angles to c", "isotope": "27Al", "quadrupole_coupling_size_MHz": 11.3, "highest_NQR_line_MHz": 3.11}}}, "ground_state": {"method": "r²SCAN", "program": "dft", "energy_above_hull_meV_per_atom": 65, "magnetic_order": "antiferromagnetic"}, "notes_on_the_results": {"notes": ["At Al1, a coarser mesh of k-points changes the gradient by 10%.", "By Löwdin's projections, Al1's p orbital along the axis of Vzz holds 0.78 electrons, and the two across it 0.82 each on average; Al2's p orbital along the axis of Vzz holds 0.62 electrons, and the two across it 0.81 each on average. These counts move charge from anions to cations, so they compare only between sites with like neighbours, and to about 0.03 electron. In our tests an imbalance of under 0.2 electron followed the gradient poorly.", "At V and Co, a coarser mesh of k-points may change the gradient by up to a quarter, or by 0.04 × 10²¹ V/m² where it is small."]}, "run_times": {"this_property": ["r²SCAN single point with electric field gradients, 2 runs (14 atoms, spin-polarised): 26 s (432 k-points) and 38 s (896 k-points) on 16 vCPUs (AMD EPYC).", "r²SCAN single point (14 atoms, 432 k-points, spin-polarised): 27 s on 16 vCPUs (AMD EPYC).", "Together these used 24 vCPU-minutes."]}}